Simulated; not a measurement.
{"formula": "TmFe6Ge6", "space_group": "Immm", "property": "orbital make-up of the electronic states", "method": {"name": "r²SCAN, with Löwdin's projections of the states", "program": "our DFT code", "known_error": "In our tests on 61 crystals, our DFT code and VASP agreed within 0.05 eV on a centre and 1 point on a share nine times in ten, but another choice of orbitals often changes a share by 10 to 60% of itself, and typically moves a centre by 0.1 eV, or by 0.3 for an early metal's d and 0.7 for a metal's p."}, "notes": ["Our DFT code projects the states on free atoms' orbitals, made orthogonal by Löwdin's method, and our own script averages over energy, so counts and shares are approximate.", "A shell's centre is the mean energy of the middle 80% of its filled states, over all its element's atoms, and its marks are the means around their 10% and 90% points. Its count includes its share of the bonds, so a formally empty shell has one too.", "Energies are from the Fermi level, and states are counted down to −12 eV, or −17 for Tm 5d, Ge 4s and Ge 4p. A shell may have gaps between its marks, so its centre is a mean and needn't be a level. Weight in a distant band can pull a mark far out, and the centre too.", "Densities of states are of both spins, and are converged to about 5%, except beside narrow peaks and in dips. Those at the Fermi level are averaged over about 0.1 eV, so beside a steep edge they take in its tail.", "The rest of the states lies in shells that aren't named, such as most elements' outer s, or in no orbital, as between the atoms. Most metals' empty p shells aren't projected on, so their neighbours' counts and shares take in part of that weight.", "The d shell of Tm is wide enough to take in part of the neighbours' states, so its weight in the filled states and at the Fermi level can be too high.", "The remaining notes are on the crystal's structure and ground state.", "Tm is calculated as trivalent, with its 4f electrons held in the core, so their moment and levels are left out. Its PAW file is pslibrary's, regenerated with an added f projector that was set by agreement with VASP.", "r²SCAN can give a metal moments that are too large, or that the real one lacks, and can choose the wrong order."], "structure": {"cell": {"a": 5.105, "b": 8.148, "c": 26.473}, "sites": [["Tm", "2a", 0, 0, 0], ["Tm", "4j", 0.5, 0, 0.1686], ["Fe", "4h", 0, 0.2511, 0.5], ["Fe", "8k", 0.25, 0.25, 0.25], ["Fe", "8l", 0, 0.2503, 0.1667], ["Fe", "16o", 0.25, 0.2494, 0.0834], ["Ge", "4g", 0, 0.3448, 0], ["Ge", "4i", 0, 0, 0.1119], ["Ge", "4i", 0, 0, 0.2231], ["Ge", "4i", 0, 0, 0.4447], ["Ge", "4j", 0.5, 0, 0.0561], ["Ge", "4j", 0.5, 0, 0.2798], ["Ge", "4j", 0.5, 0, 0.3902], ["Ge", "8l", 0, 0.1546, 0.3337]], "relaxed_in": "r²SCAN", "starting_structure": "a calculated one from the Materials Project"}, "values": {"filled_shells": {"Tm 5d": {"electrons_per_atom": 2.6, "centre_eV": -3.61, "lower_mark_eV": -9.5, "upper_mark_eV": -0.7}, "Fe 3d": {"electrons_per_atom": 6.8, "centre_eV": -2.95, "lower_mark_eV": -5.0, "upper_mark_eV": -1.1}, "Ge 4s": {"electrons_per_atom": 1.4, "centre_eV": -9.4, "lower_mark_eV": -12.1, "upper_mark_eV": -4.3}, "Ge 4p": {"electrons_per_atom": 3.0, "centre_eV": -4.15, "lower_mark_eV": -8.3, "upper_mark_eV": -1.3}}, "states_at_the_fermi_level_per_eV_per_atom": 0.36, "mean_states_per_eV_per_atom_in_ranges_from_the_fermi_level": {"−1.5 to 0 eV": 0.5, "−0.3 to 0 eV": 0.29, "0 to 0.3 eV": 0.45, "0 to 1.5 eV": 0.75}, "shares_at_the_fermi_level_percent": {"Fe 3d": 62, "Ge 4p": 19, "Tm 5d": 10, "Ge 4s": 4, "the rest": 5}, "states_at_the_fermi_level_per_eV_per_atom_of_its_element": {"Tm 5d": 0.46, "Fe 3d": 0.48, "Ge 4s": 0.034, "Ge 4p": 0.15}}, "ground_state": {"method": "r²SCAN", "program": "our DFT code", "energy_above_hull_meV_per_atom": 0, "magnetic_order_without_4f_moments": "antiferromagnetic"}, "notes_on_the_results": {"notes": ["Within 1.5 eV of the Fermi level the density of states, per eV and atom and averaged over about 0.1 eV, is highest (1.37) at +1.10 eV. Within 1.5 eV of the Fermi level it is lowest (0.27) at −0.15 eV."]}, "run_times": {"this_property": ["Our DFT code, r²SCAN single point with density of states (78 atoms, 105 k-points, 312-point k-mesh for the density of states, spin-polarised): 94 min on 16 vCPUs (Intel Xeon)."]}}